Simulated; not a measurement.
{"formula": "Sr2PdF6", "space_group": "Cmce", "property": "Seebeck coefficient against doping and temperature", "of": {"carriers": "electrons"}, "method": {"name": "Boltzmann equation at a constant relaxation time, on r²SCAN's bands with spin–orbit coupling", "program": "The DFT code and BoltzTraP2 26.3.1", "known_error": "In our only tests with gaps over 1 eV in r²SCAN, on three oxides and TiCoSb, whose gaps reach 2.2 eV, it fell short of all 14 measured coefficients, typically by a third. Our checks add no k-points between the lines that a note describes, so a value can occasionally be off by several times what they show, above all where many bands cross near an edge, as in a supercell."}, "notes": ["Each mass is that of one parabolic band with as many electrons and the same conductivity or Seebeck coefficient.", "The values without an axis are for grains of all orientations side by side.", "While one sign of carrier conducts, the coefficient depends on how the relaxation time changes with energy, and not on its length. The second set of values has scattering in proportion to the density of states, which in doped crystals missed measurements by more, nearly always falling short, and sometimes had the wrong sign.", "Doping only moves the Fermi level in the static crystal's bands, which is crude at 10²¹ per cm³. Phonon drag and polarons are left out, and whether the crystal can be so doped or so heated isn't calculated.", "The remaining notes are on the crystal's structure and ground state.", "In our tests on compounds of Rh, Ir, Pd, Pt or Au with oxygen or a halogen, the gap in r²SCAN was typically 30 to 50% narrower than HSE06's, which may itself be too wide."], "caution": "Some of these results are doubtful; see the notes after them.", "structure": {"cell": {"a": 16.567, "b": 5.811, "c": 5.806}, "sites": [["Sr", "8d", 0.3362, 0, 0], ["Pd", "4a", 0, 0, 0], ["F", "8e", 0.25, 0.2417, 0.25], ["F", "16g", 0.0861, 0.1673, 0.8322]], "relaxed_in": "r²SCAN", "starting_structure": "a guess, made by putting other elements into another crystal's structure, and relaxing or resizing it with learned potentials"}, "values": {"net_doping_per_cm3": [1e+18, 1e+19, 1e+20, 1e+21], "seebeck_coefficient_microvolt_per_K": {"300 K": [-825, -626, -427, -224], "600 K": [-827, -629, -430, -226], "900 K": [-826, -629, -430, -226]}, "seebeck_coefficient_with_scattering_by_density_of_states_microvolt_per_K": {"300 K": [-833, -635, -436, -234], "600 K": [-836, -637, -438, -235], "900 K": [-833, -635, -436, -233]}, "seebeck_coefficient_by_axis_microvolt_per_K": {"a": {"300 K": [null, null, null, null], "600 K": [null, null, null, null], "900 K": [null, null, null, null]}, "b": {"300 K": [-821, -622, -423, -220], "600 K": [-826, -627, -428, -224], "900 K": [-824, -627, -428, -225]}, "c": {"300 K": [-833, -635, -436, -233], "600 K": [-832, -633, -434, -231], "900 K": [-829, -632, -433, -229]}}, "conductivity_over_relaxation_time_1e18_per_ohm_m_s": {"300 K": [0.00056, 0.0056, 0.056, 0.53], "600 K": [0.00032, 0.0032, 0.031, 0.3], "900 K": [0.00022, 0.0022, 0.022, 0.2]}, "conductivity_over_relaxation_time_by_axis_1e18_per_ohm_m_s": {"a": {"300 K": [null, null, null, null], "600 K": [null, null, null, null], "900 K": [null, null, null, null]}, "b": {"300 K": [0.00069, 0.0069, 0.068, 0.64], "600 K": [0.00038, 0.0037, 0.037, 0.35], "900 K": [0.00026, 0.0026, 0.025, 0.24]}, "c": {"300 K": [0.00073, 0.0073, 0.073, 0.7], "600 K": [0.00043, 0.0043, 0.043, 0.41], "900 K": [0.0003, 0.003, 0.03, 0.28]}}, "undoped_seebeck_coefficient_microvolt_per_K": {"900 K": -214}, "undoped_seebeck_coefficient_with_scattering_by_density_of_states_microvolt_per_K": {"900 K": -434}, "undoped_seebeck_coefficient_by_axis_microvolt_per_K": {"a": {"900 K": null}, "b": {"900 K": -94}, "c": {"900 K": -183}}, "undoped_conductivity_over_relaxation_time_1e18_per_ohm_m_s": {"900 K": 1e-05}, "undoped_conductivity_over_relaxation_time_by_axis_1e18_per_ohm_m_s": {"a": {"900 K": null}, "b": {"900 K": 1.3e-05}, "c": {"900 K": 1.5e-05}}, "undoped_carriers_of_each_sign_per_cm3": {"900 K": 2.9e+16}, "fermi_level_above_the_conduction_band_bottom_eV": {"300 K": [-0.22, -0.16, -0.1, -0.04], "600 K": [-0.46, -0.34, -0.22, -0.1], "900 K": [-0.71, -0.53, -0.35, -0.17]}, "conductivity_mass_in_electron_masses": {"300 K": [50, 50, 50, 53], "600 K": [89, 89, 90, 95], "900 K": [130, 130, 130, 140]}, "seebeck_mass_in_electron_masses": {"300 K": [13, 13, 13, 12], "600 K": [6.6, 6.6, 6.6, 6.0], "900 K": [4.4, 4.4, 4.4, 4.0]}, "highest_power_factor_over_relaxation_time_1e10_W_per_m_K2_s": {"300 K": 2.7, "600 K": 1.5, "900 K": 1.0}, "doping_at_that_power_factor_per_cm3": {"300 K": 1e+21, "600 K": 1e+21, "900 K": 1e+21}, "seebeck_coefficient_at_that_power_factor_microvolt_per_K": {"300 K": -224, "600 K": -226, "900 K": -226}, "gap_of_these_bands_eV": 1.97}, "ground_state": {"method": "r²SCAN", "program": "dft", "energy_above_hull_meV_per_atom": 1, "magnetic_order": "none"}, "notes_on_the_results": {"notes": ["The electrons are so heavy that they may hop rather than move in bands, which the calculation assumes.", "The bands have a gap of 1.97 eV, against a gap of 2.02 eV without spin–orbit coupling.", "Within 0.3 eV of their bottom, the conduction bands have minima at the zone-boundary point k = (0.5, 0.5, 0.5) (one valley, shared by 2 bands). Here k is in the reciprocal axes of the conventional cell. Valleys with a barrier of under 15 meV between them count as one. Where two bands cross, the interpolation can make the crossing look like a valley.", "The sums count the calculated bands' states within 1.2 eV of the band edges, with BoltzTraP2's limit on the Fermi function's argument (fd._FD_XMAX) set to 60. For the second set, our script finds the mean squared velocity at each energy in bins of 0.005 meV, on up to eight randomly shifted k-meshes.", "BoltzTraP2 interpolated the bands from 123 k-points that symmetry leaves distinct, and misses further points near the edges by about 1 meV. The crystal's lattice planes lie up to 8.3 Å apart, so each k-point near a band edge was put on a line of 16 across the zone, at right angles to those planes. As a check, the sums were repeated with lines of half as many, and with a Fourier series that is smoother from one line to the next, each time with other random shifts. That changes the given tables of Seebeck coefficients and conductivities by 5% or less, with a coefficient's size taken as at least 86 μV/K and at most 500. Any that it changes by over 5%, or doesn't give, is null, as is an axis's coefficient wherever its conductivity is. So is any mass or power factor that rests on one, or itself changes by over 10%, or whose best doping isn't settled.", "The undoped values hang on the gap, and the coefficient above all on the assumption that electrons and holes have the same relaxation time. At 900 K they hold only for a perfect crystal, since a real one's defects can outnumber so few carriers. At 300 and 600 K so few carriers cross the gap that they aren't given.", "The highest power factor is sought among the dopings of 10¹⁷ to 10²¹ per cm³ that give the coefficient the carriers' own sign, and leave the Fermi level within 0.5 eV of the gap. At 300, 600 and 900 K it is still rising at one of those limits."]}, "run_times": {"this_property": ["r²SCAN+SOC single point with band energies, 2 runs (18 atoms, 36 k-points): 31 s (bands at 40 k-points) and 33 s (bands at 36 k-points) on 16 vCPUs (Intel Xeon).", "r²SCAN+SOC single point with band energies (18 atoms, 36 k-points, bands at 93 k-points): 36 s on 16 vCPUs (Intel Xeon).", "BoltzTraP2, band interpolation and Boltzmann transport, 3 runs (18 atoms, 10 bands): from 24 s (69 irreducible k-points) to 25 s (123 irreducible k-points) on 4 vCPUs (Intel Xeon), summing to 73 s.", "BoltzTraP2, band interpolation and search for valleys (18 atoms, 10 bands, 36 irreducible k-points): 2 s on 4 vCPUs (AMD EPYC).", "Together these used 32 vCPU-minutes."]}}